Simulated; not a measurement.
{"formula": "Sr2DySbO6", "space_group": "P2_1/c", "property": "electronic permittivity and Born charges", "method": {"name": "HSE06 perturbation theory, with the ions held, on the structure from r²SCAN", "program": "our DFT code", "known_error": "In our tests of HSE06 on 19 crystals without moments, the electronic permittivity was typically 2% from the measured one, and at worst 35% too low, but no tested crystal had 4f in the core."}, "notes": ["The indices and the reflectance, at normal incidence, hold well below the gap and above the vibrations, and the polarisability is by Clausius and Mossotti's relation. A single permittivity is a mean over directions, and the single index and the reflectance follow from the mean electronic permittivity. The principal indices are listed lowest first, and the birefringence is their spread.", "Tensors have x along a and y in the plane of a and b, and a Born tensor is that of the atom at its site's listed position, with a row for each direction of the field. An element's sites are numbered in the structure's order.", "The structure's stability wasn't tested in HSE06.", "The values leave out spin–orbit coupling.", "The remaining notes are on the crystal's structure and ground state.", "Dy is calculated as trivalent, with its 4f electrons held in the core, so their moment and levels are left out. Its PAW file is pslibrary's, regenerated with an added f projector that was set by agreement with VASP.", "The gap in r²SCAN is usually too narrow, but the 4f levels that are left out, above all Pr's and Tb's, can really lie inside a wide gap, and make the real one narrower still.", "The ground state's values with spin–orbit coupling are our DFT code's without it, plus the changes that VASP finds in r²SCAN, since our DFT code can't add it with our PAW files that hold 4f electrons in the core."], "caution": "Some of these results are doubtful; see the notes after them.", "values": {"electronic_permittivity": 3.58, "refractive_index": 1.89, "principal_refractive_indices": [1.889, 1.892, 1.897], "birefringence": 0.008, "reflectance_below_the_gap": 0.095, "electronic_polarisability_Å3_per_formula_unit": 15.5, "electronic_permittivity_tensor": [[3.6, 0, 0], [0, 3.58, 0], [0, 0, 3.57]], "born_charges_e": [{"site": "Sr", "mean": 2.48, "tensor": [[2.53, -0.1, -0.02], [-0.11, 2.47, 0.01], [0, 0.02, 2.45]]}, {"site": "Dy", "mean": 4.12, "tensor": [[4.14, -0.2, 0.32], [0.12, 4.11, 0.06], [-0.21, 0.11, 4.12]]}, {"site": "Sb", "mean": 4.86, "tensor": [[4.84, -0.15, -0.24], [0.08, 4.88, -0.05], [0.15, -0.08, 4.87]]}, {"site": "O1", "mean": -2.33, "tensor": [[-1.94, -0.04, -0.07], [-0.09, -1.79, 0.02], [-0.03, 0, -3.26]]}, {"site": "O2", "mean": -2.33, "tensor": [[-2.57, 0.71, 0], [0.69, -2.57, 0.05], [0.01, 0.01, -1.84]]}, {"site": "O3", "mean": -2.32, "tensor": [[-2.51, -0.67, 0.04], [-0.72, -2.61, 0.06], [0.04, 0.09, -1.84]]}]}, "structure": {"cell": {"a": 5.815, "b": 5.865, "c": 10.07, "beta": 125.04}, "sites": [["Sr", "4e", 0.2583, 0.0329, 0.7505], ["Dy", "2a", 0, 0, 0], ["Sb", "2d", 0.5, 0, 0.5], ["O", "4e", 0.1894, 0.02, 0.2651], ["O", "4e", 0.2683, 0.7007, 0.039], ["O", "4e", 0.3437, 0.2279, 0.0413]], "relaxed_in": "r²SCAN", "starting_structure": "a calculated one from the Materials Project"}, "ground_state": {"method": "r²SCAN", "program": "our DFT code", "energy_above_hull_meV_per_atom": 0, "magnetic_order_without_4f_moments": "none"}, "notes_on_the_results": {"notes": ["The field's k-mesh was a little too coarse. So HSE06's response is corrected by two thirds of the change that r²SCAN shows from that mesh to a converged one, since HSE06's electronic permittivity changed by about that share in our tests. Uncorrected, the mean electronic permittivity is 3.54.", "The remaining notes are on the crystal's structure and ground state.", "Learned potentials relaxed some other structures of this formula and put them higher, and DFT didn't calculate them, so one may still be lower."]}, "run_times": {"this_property": ["Our DFT code, HSE06 single point (20 atoms, 8 k-points): 32 s on 16 vCPUs (AMD EPYC).", "Our DFT code, HSE06 DFPT permittivity and Born charges with their ground state (20 atoms, 8 k-points): 6.7 min on 16 vCPUs (Intel Xeon).", "Our DFT code, r²SCAN DFPT permittivity and Born charges with their ground state, 2 runs (20 atoms): 25 s (8 k-points) and 99 s (36 k-points, 144-point k-mesh for the field's response in a reduced basis) on 16 vCPUs (AMD EPYC).", "Together these used 2.5 vCPU-hours."]}}